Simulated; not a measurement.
{"formula": "BaYMn2O5", "space_group": "P4/mmm", "property": "surface energy and work function", "of": {"face": "(1 0 1)", "termination": "half a plane of Ba, with O at 0.65 Å beneath it as cut"}, "method": {"name": "r²SCAN on a slab", "program": "dft", "known_error": "In our r²SCAN tests on four faces of Fe and Ni, work functions were 0.25 to 1.0 eV too low, and Fe's mean surface energy matched measurement; other magnets' are untested."}, "notes": ["The slab was started in the crystal's magnetic order, and no other was tried at the face.", "The surface stress is rough: in our test on one face of a metal, it went from 0.8 to 1.9 N/m with the mesh and the thickness.", "The moments are sizes, for each element's outermost atoms, however deep those lie. Each is within a sphere whose radius is about 0.4 of its atom's shortest bond, so a change in that bond at the face changes the value by that alone.", "The cut leaves half of one plane on each side, and a face that ends in a whole plane can have very different values.", "The cut breaks 18.1 Ba–O (2.78 to 3.06 Å), 6.0 Mn–O (1.99 Å) and 6.0 Y–O (2.42 Å) bonds per nm², for the two new faces together.", "The slab's atoms weren't shaken in DFT, so any distortion that orders the orbitals at the face may have been missed. In our tests with a U on six faces whose ions have a choice of orbitals, shaking lowered two surface energies, by 12 and 23%.", "The slab is bare and stoichiometric. A learned potential (PET-OMat) chose its cut and starting positions, from which r²SCAN relaxed it, with its middle held. A reconstruction may have been missed, and no other thickness was tried.", "The remaining notes are on the crystal's structure and ground state.", "A measured crystal that otherwise matches it is reported with a distortion to a lower symmetry, which the calculated one lacks.", "Without a U, r²SCAN can turn an insulating oxide or halide with moments into a metal.", "r²SCAN can give a metal moments that are too large, or that the real one lacks, and can choose the wrong order."], "caution": "Some of these results are doubtful; see the notes after them.", "structure": {"cell": {"a": 3.925, "c": 7.503}, "sites": [["Ba", "1a", 0, 0, 0], ["Y", "1b", 0, 0, 0.5], ["Mn", "2h", 0.5, 0.5, 0.2692], ["O", "1c", 0.5, 0.5, 0], ["O", "4i", 0, 0.5, 0.3123]], "relaxed_in": "r²SCAN", "starting_structure": "a calculated one from the Materials Project", "slab": {"atoms": 54, "thickness_A": 10.4, "surface_cell": {"a": 7.85, "b": 8.47, "gamma": 90.0}}}, "values": {"surface_energy_J_per_m2": 1.01, "work_function_eV": 2.47, "tensile_surface_stress_averaged_over_directions_N_per_m": 2.5, "outer_atoms_move_out_from_slab_middle_A": {"Ba": -0.24}, "moment_within_spheres_of_topmost_atoms_μB": {"Mn": 3.82}, "their_moment_within_spheres_in_the_crystal_μB": {"Mn": 3.54}}, "ground_state": {"method": "r²SCAN", "program": "dft", "energy_above_hull_meV_per_atom": 0, "magnetic_order": "antiferromagnetic"}, "notes_on_the_results": {"notes": ["In r²SCAN+U (U = 1.7 eV on Mn) the crystal is a metal. Here it's relaxed and cut without the U, which our slabs keep only for closed shells, or for magnets with a clear gap. The slab's d or f electrons may still have settled in other orbitals than the crystal's, which isn't checked directly.", "The remaining notes are on the crystal's structure and ground state.", "The Mn ions lie on a symmetry axis and, by a rough count from the net moment, may have their d level partly filled, and no run started from a Jahn–Teller distortion that alternates from ion to ion. So r²SCAN could have missed a gap that needs such a distortion, or an order of the orbitals or charges."]}, "run_times": {"this_property": ["The learned potential PET-OMat, first guess at the structure, which DFT may not use (9 atoms): 13 s on 4 vCPUs (AMD EPYC).", "The learned potential PET-OMat, screening and relaxations of candidate slabs, 3 runs (at most 96 atoms): from 41 s (1 face) to 3.4 min (13 faces) on 16 vCPUs (AMD EPYC), summing to 5.1 min.", "r²SCAN relaxation in a fixed cell, 3 runs (spin-polarised, cell with vacuum, 5 steps): from 29 s (18 atoms, 100 k-points) to 2.2 min (54 atoms, 25 k-points) on 16 vCPUs (AMD EPYC), summing to 4.3 min.", "r²SCAN single point, 6 runs (spin-polarised): from 18 s (9 atoms, 1,764 k-points) to 2.9 min (54 atoms, 49 k-points, cell with vacuum) on 16 vCPUs (AMD EPYC), summing to 7.5 min.", "Together these used 4.5 vCPU-hours.", "These runs were for 3 cuts of its faces together."]}}